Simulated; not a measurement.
{"formula": "NbPt2Be", "space_group": "P4/mmm", "property": "plasma frequency and Fermi velocity", "method": {"name": "r²SCAN", "program": "The DFT code and BoltzTraP2 26.3.1", "known_error": "In our tests on 28 metals, its plasma frequencies missed the measured ones by 13% in the median and were mostly too high, most of all in the magnets Fe and FeSn, at 1.7 and 2.6 times the measured."}, "notes": ["BoltzTraP2 interpolated the bands from 780 irreducible k-points. The sums over the Fermi surface are at 300 K, without spin–orbit coupling. The plasma frequency is Drude's, unscreened. All electrons are taken to have one mean free path λ, which isn't calculated. Correlations that make electrons heavier are left out."], "values": {"plasma_frequency_eV": 5.84, "rms_fermi_velocity_1e5_m_per_s": 6.9, "resistivity_times_mean_free_path_1e-16_ohm_m2": 11.5, "lowest_plasma_frequency_eV": 5.03, "highest_plasma_frequency_eV": 6.21, "resistivity_times_mean_free_path_along_best_axis_1e-16_ohm_m2": 9.88, "resistivity_times_mean_free_path_along_worst_axis_1e-16_ohm_m2": 16.9}, "structure": {"cell": {"a": 2.791, "c": 7.032}, "sites": [["Nb", "1a", 0, 0, 0], ["Pt", "2h", 0.5, 0.5, 0.2937], ["Be", "1b", 0, 0, 0.5]], "relaxed_in": "r²SCAN", "starting_structure": "a calculated one from the Open Quantum Materials Database"}, "ground_state": {"method": "r²SCAN", "program": "dft", "energy_above_hull_meV_per_atom": 0, "magnetic_order": "none"}, "notes_on_the_results": {"notes": ["The plasma frequency is 6.21 eV in the ab plane and 5.03 along c, with a root mean square of 5.84. On their own k-mesh, these sums have 0.38 states per eV and atom at the Fermi level.", "The resistivity times λ is 9.88 × 10⁻¹⁶ Ω m² in the ab plane and 16.9 along c, with a harmonic mean of 11.5."]}, "run_times": {"this_property": ["r²SCAN single point with band energies, 5 runs (4 atoms, 784 k-points): from 9 s (bands at 140 k-points) to 15 s (bands at 320 k-points) on 4 vCPUs (Intel Xeon), summing to 62 s.", "BoltzTraP2, band interpolation and Boltzmann transport, 3 runs (4 atoms, 6 bands): from 10 s (355 irreducible k-points) to 12 s (780 irreducible k-points) on 4 vCPUs (AMD EPYC), summing to 33 s.", "Together these used 6.3 vCPU-minutes."]}}